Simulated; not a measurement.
{"material": "amorphous Hf₆₁Si₃₉ oxide", "nominal_atomic_percent": {"Hf": 20.33, "O": 66.67, "Si": 13.0}, "how_its_cells_were_made": "The learned potential PET-MAD-S 1.6 cooled 6 melts of about 100 atoms (starting temperature 4200 to 4500 K) at 92 to 99 K/ps, with its pressure corrected to DFT's, to 45% of their starting temperature, and then to 300 K in a few ps. VASP, in r²SCAN+rVV10 without spin, then relaxed each glass's atoms and volume at 0 K. Springs kept the hot anions from pairing. So fast a quench leaves more disorder than a real glass has, and the composition may really crystallise or unmix.", "cell": "Number 2 of 6. One cell's values scatter about the glass's.", "atoms_in_the_cell": {"Hf": 20, "O": 66, "Si": 13}, "structure": {"method": "A learned potential's quench, last relaxed in r²SCAN+rVV10 by our DFT code.", "cubic_cell_side_angstrom": 10.708, "positions_angstrom": {"Hf": [[8.62, 7.84, 6.23], [9.91, 8.83, 2.21], [0.64, 1.44, 8.4], [6.64, 3.36, 10.59], [4.76, 7.96, 6.29], [8.26, 1.19, 8.75], [2.23, 7.42, 0.84], [4.86, 2.67, 7.46], [7.5, 3.9, 3.1], [8.81, 1.97, 5.43], [3.06, 4.34, 9.76], [9.09, 1.37, 1.75], [1.34, 0.4, 5.11], [10.36, 8.94, 9.3], [6.15, 5.46, 8.07], [8.69, 5.89, 0.11], [6.52, 10.56, 0.81], [6.97, 8.44, 8.9], [1.63, 1.32, 1.99], [3.09, 5.12, 5.99]], "O": [[5.31, 7.36, 8.38], [2.54, 10.62, 3.38], [9.57, 6.73, 1.82], [0.05, 0.11, 2.14], [6.44, 10.67, 4.69], [6.2, 3.94, 6.87], [6.71, 7.71, 5.32], [2.34, 6.03, 10.12], [0.52, 7.84, 3.32], [7.13, 10.32, 9.54], [6.81, 2.46, 4.46], [5.75, 3.97, 1.92], [7.63, 4.8, 9.42], [10.19, 0.7, 4.74], [7.49, 0.94, 6.77], [7.47, 5.74, 3.74], [8.36, 10.04, 1.55], [7.91, 1.57, 0.12], [1.34, 3.12, 9.52], [0.78, 7.89, 8.03], [9.96, 0.17, 9.52], [3.67, 2.28, 9.12], [3.16, 9.03, 7.44], [6.83, 6.25, 0.76], [1.72, 1.37, 6.74], [5.89, 8.56, 0.28], [8.72, 7.76, 9.96], [2.75, 0.9, 0.5], [1.05, 9.31, 5.83], [1.16, 4.65, 5.88], [0.4, 8.48, 0.5], [7.65, 6.82, 7.61], [1.48, 5.88, 1.98], [9.93, 6.45, 6.01], [9.65, 2.7, 9.34], [1.99, 2.36, 3.73], [3.29, 3.75, 1.03], [8.22, 3.94, 1.2], [9.76, 1.5, 7.23], [9.09, 2.56, 3.34], [4.18, 9.01, 4.67], [3.4, 8.5, 2.1], [8.61, 8.23, 3.88], [4.37, 6.23, 1.45], [6.5, 2.29, 8.82], [10.37, 5.19, 3.79], [5.14, 4.51, 9.72], [3.52, 4.47, 7.76], [7.02, 1.31, 2.34], [8.88, 9.1, 7.73], [3.71, 4.46, 3.52], [2.99, 8.48, 10.08], [5.32, 1.53, 0.36], [4.91, 6.03, 6.09], [6.12, 7.8, 2.74], [1.56, 10.35, 8.93], [4.55, 1.88, 3.49], [3.7, 3.15, 5.65], [6.16, 9.39, 7.08], [10.43, 4.96, 10.56], [4.85, 0.91, 6.57], [5.16, 10.43, 2.56], [0.11, 2.46, 1.02], [4.27, 10.55, 9.34], [2.59, 7.11, 6.09], [9.28, 3.85, 5.73]], "Si": [[3.86, 9.58, 3.18], [4.26, 4.64, 1.95], [0.19, 6.32, 2.78], [4.0, 1.17, 10.22], [3.5, 2.9, 4.09], [5.72, 7.25, 1.27], [10.65, 3.42, 10.36], [3.0, 9.59, 8.99], [6.2, 0.11, 6.29], [10.37, 5.01, 5.41], [7.22, 7.34, 3.82], [6.01, 1.13, 3.61], [1.76, 8.28, 6.82]]}}, "density": {"method": "The volume that VASP's r²SCAN+rVV10 gave after the learned potential's quench.", "known_error": "It was 4% from the measured density (root mean square) in 45 oxide glasses and dense films.", "g_per_cm3": 6.75}, "thermal_conductivity": {"method": "Calculated by the harmonic theory of Allen and Feldman, in r²SCAN+rVV10 without spin, by our plane-wave PAW DFT code. That relaxed the cell's atoms again at its volume, to 0.003 eV/Å, and found its force constants by perturbation theory, at 500 eV and Γ. They were interpolated to 4×4×4 wavevectors, with the long-ranged forces of the Born charges. A mode's diffusivity sums its couplings to the others by the heat flux, and we gave that sum's delta function a Gaussian's standard deviation of 1.3 meV, which is four spacings of the lower half of the modes. The modes have Bose–Einstein statistics, and the structure is frozen at every temperature. Anharmonicity, the long free paths of sound waves, any electrons' heat and a film's interfaces are left out.", "known_error": "It usually reads low, and it failed its check on films. For about 55 bulk oxide glasses at room temperature, it gave a median 0.8 of the measured value, and 0.65 to 1.1 for eight in ten. About a quarter of those were measured as diffusivities, which we multiplied by our own heat capacities. For 19 oxide and nitride films the median was 0.8 too, but that range was 0.5 to 1.6, and it predicted the changes between one laboratory's films no better than assuming none. In–Zn and In–Ga–Zn oxides read 0.45 to 0.75, and no oxide of Hf or Zr could be checked. Other temperatures are nearly unchecked, and the cold values can be much lower still, as Si₃N₄'s was at 100 K.", "at_300_k_w_per_m_k": 0.652, "along_x_y_and_z_at_300_k_w_per_m_k": [0.586, 0.691, 0.679], "by_temperature_w_per_m_k": {"100 K": 0.325, "150 K": 0.446, "200 K": 0.536, "250 K": 0.602, "300 K": 0.652, "400 K": 0.719, "500 K": 0.759, "600 K": 0.784}}, "dielectric_response": {"method": "Perturbation theory in r²SCAN+rVV10 by our DFT code, on a shifted 2×2×2 mesh, with the ions' part from the harmonic modes at Γ. One soft mode can dominate that part in a cell.", "known_error": "These weren't themselves checked against measurements. In 356 oxide cells both constants were a median 2% above those of a method in VASP, whose static constant erred by about 25% against measured oxides. That one was 1.6 to 1.8 times too high for five of nine films with much La or Zr, and only 0.4 to 0.6 of the four highest measured constants, those of Nb₂O₅, SrTa₂O₆, LaLuO₃ and a bismuth borate.", "electronic_dielectric_constant": 3.54, "static_dielectric_constant": 12.6, "mean_born_charges_e": {"Hf": 4.73, "O": -2.14, "Si": 3.61}}, "run_times": ["r²SCAN+rVV10 relaxation, perturbation theory with a field and Allen–Feldman sums in our DFT code (99 atoms): 660 s on 16 vCPUs (AMD EPYC)."]}